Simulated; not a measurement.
{"formula": "CuGa2AsSe2", "space_group": "I-4m2", "property": "electronic permittivity and Born charges", "method": {"name": "HSE06 perturbation theory, with the ions held, on the structure from r²SCAN", "program": "dft", "known_error": "In our tests of HSE06 on 19 crystals without moments, the electronic permittivity was typically 2% from the measured one, and at worst 35% too low."}, "notes": ["The indices and the reflectance, at normal incidence, hold well below the gap and above the vibrations, and the polarisability is by Clausius and Mossotti's relation. A single permittivity is a mean over directions, and the single index and the reflectance follow from the mean electronic permittivity. The principal indices are listed lowest first, and the birefringence is their spread.", "Tensors have x along a and y in the plane of a and b, and a Born tensor is that of the atom at its site's listed position, with a row for each direction of the field.", "The structure's stability wasn't tested in HSE06.", "The remaining notes are on the crystal's structure and ground state.", "r²SCAN puts Cu's and Ag's filled d levels too high, so such a compound's gap is typically 0.6 to 1.1 eV too narrow, and can close."], "caution": "Some of these results are doubtful; see the notes after them.", "structure": {"cell": {"a": 3.963, "c": 16.922}, "sites": [["Cu", "2a", 0, 0, 0], ["Ga", "4e", 0, 0, 0.3338], ["As", "2c", 0, 0.5, 0.25], ["Se", "4f", 0, 0.5, 0.5803]], "relaxed_in": "r²SCAN", "starting_structure": "a calculated one, made by putting other elements into a structure from the Materials Project or the Crystallography Open Database and relaxing it with the learned potential PET-OMat"}, "values": {"electronic_permittivity": 8.87, "refractive_index": 2.98, "principal_refractive_indices": [2.975, 2.975, 2.986], "birefringence": 0.011, "reflectance_below_the_gap": 0.247, "electronic_polarisability_Å3_per_formula_unit": 23.0, "electronic_permittivity_tensor": [[8.85, 0, 0], [0, 8.85, 0], [0, 0, 8.92]], "born_charges_e": [{"site": "Cu", "mean": 0.92, "tensor": [[0.88, 0, 0], [0, 0.88, 0], [0, 0, 1.01]]}, {"site": "Ga", "mean": 2.4, "tensor": [[2.6, 0, 0], [0, 2.48, 0], [0, 0, 2.12]]}, {"site": "As", "mean": -1.98, "tensor": [[-2.04, 0, 0], [0, -2.04, 0], [0, 0, -1.85]]}, {"site": "Se", "mean": -1.87, "tensor": [[-1.28, 0, 0], [0, -2.64, 0], [0, 0, -1.7]]}]}, "ground_state": {"method": "r²SCAN", "program": "dft", "energy_above_hull_meV_per_atom": 12, "magnetic_order": "none"}, "notes_on_the_results": {"notes": ["Where the gap without exact exchange is narrow or closed, as it is here, HSE06's electronic permittivity can be far off."]}, "run_times": {"this_property": ["HSE06 single point (6 atoms, 64 k-points): 33 s on 16 vCPUs (AMD EPYC).", "HSE06 DFPT permittivity and Born charges with their ground state (6 atoms, 64 k-points): 8.8 min on 16 vCPUs (AMD EPYC).", "HSE06 DFPT permittivity and Born charges with their ground state (6 atoms, 243 k-points, 864-point non-uniform k-mesh for the field's response in a reduced basis, 18-point k-mesh for the exact exchange in that response): 12 min on 32 vCPUs (AMD EPYC).", "Together these used 8.8 vCPU-hours."]}}